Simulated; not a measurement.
{"formula": "HgZn3S4", "space_group": "Pmn2_1", "property": "surface energy and band edges", "of": {"face": "(1 0 0)", "terminations": ["HgZnS2, with S at 1.83 Å beneath it as cut", "S, with 2 Zn at 0.12 Å beneath it as cut"]}, "method": {"name": "r²SCAN on a slab, with HSE06 for the band edges that are marked so", "program": "dft", "known_error": "In our tests on ten faces, ionisation energies were on average 0.4 eV off in HSE06 and 0.8 in r²SCAN, and up to 1.1 and 1.7 too low (MgO), and seven faces' affinities 0.3 and 0.4 eV off on average, and up to 0.9 and 1.2; the surface energy is untested."}, "notes": ["The cut breaks 7.0 Zn–S (2.33 to 2.35 Å) and 2.3 Hg–S (2.55 Å) bonds per nm², for the two new faces together.", "The slab's two sides differ, so its energy and stress are their means, and any pair of numbers is in the order of the terminations.", "The slab is bare and stoichiometric. A learned potential (PET-OMat) chose its cut and starting positions, from which r²SCAN relaxed it, with its middle held. A reconstruction may have been missed.", "The values leave out spin–orbit coupling.", "The remaining notes are on the crystal's structure and ground state.", "The gap in r²SCAN is typically 20 to 30% too narrow, by our tests."], "structure": {"cell": {"a": 7.788, "b": 6.739, "c": 6.4}, "sites": [["Hg", "2a", 0, 0.1646, 0], ["Zn", "2a", 0, 0.8254, 0.495], ["Zn", "4b", 0.2494, 0.3358, 0.4933], ["S", "2a", 0, 0.1605, 0.3981], ["S", "2a", 0, 0.8086, 0.86], ["S", "4b", 0.2352, 0.657, 0.3584]], "relaxed_in": "r²SCAN", "starting_structure": "a calculated one from the Alexandria database", "slab": {"atoms": 48, "thickness_A": 23.4, "surface_cell": {"a": 6.4, "b": 6.74, "gamma": 90.0}}}, "values": {"mean_surface_energy_J_per_m2": 0.41, "ionisation_energy_eV": [6.03, 6.17], "electron_affinity_eV": [4.28, 4.42], "ionisation_energy_hse06_eV": [6.44, 6.59], "electron_affinity_hse06_eV": [4.03, 4.18], "mean_tensile_surface_stress_averaged_over_directions_N_per_m": 0.1, "outer_atoms_move_out_from_slab_middle_A": [{"Hg": -0.33, "Zn": -0.49, "S": 0.07}, {"S": 0.17}]}, "ground_state": {"method": "r²SCAN", "program": "dft", "energy_above_hull_meV_per_atom": 16, "magnetic_order": "none"}, "run_times": {"this_property": ["The learned potential PET-OMat, first guess at the structure, which DFT may not use (16 atoms): 10 s on 4 vCPUs (Intel Xeon).", "The learned potential PET-OMat, screening and relaxations of candidate slabs, 3 runs (at most 128 atoms): from 61 s (1 face) to 4.8 min (13 faces) on 16 vCPUs (AMD EPYC), summing to 6.8 min.", "r²SCAN relaxation in a fixed cell, 10 runs (cell with vacuum): from 18 s (32 atoms, 9 k-points, 4 steps) to 44 s (48 atoms, 9 k-points, 4 steps) on 16 vCPUs, summing to 5.5 min.", "r²SCAN single point, 13 runs: from 11 s (16 atoms, 48 k-points) to 2.0 min (32 atoms, 8 k-points, cell with vacuum) on 4 vCPUs, summing to 9.2 min.", "r²SCAN single point, 6 runs (48 atoms, cell with vacuum): from 29 s to 39 s (both of those: 12 k-points) on 16 vCPUs (AMD EPYC), summing to 3.3 min.", "r²SCAN single point with band energies, 5 runs (48 atoms, cell with vacuum): from 41 s (8 k-points, bands at 14 k-points) to 76 s (12 k-points, bands at 20 k-points) on 16 vCPUs (AMD EPYC), summing to 5.0 min.", "r²SCAN single point with band energies, 2 runs (16 atoms, bands at 1 k-point): 10 s (24 k-points) and 13 s (36 k-points) on 4 vCPUs (AMD EPYC).", "HSE06 single point (16 atoms, 36 k-points): 17 s on 16 vCPUs (AMD EPYC).", "HSE06 single point, 5 runs (32 atoms, 4 k-points, cell with vacuum): 6.0 to 10 min each on 16 vCPUs (AMD EPYC), summing to 38 min.", "Together these used 16 vCPU-hours.", "These runs were for 5 cuts of its faces together."]}}